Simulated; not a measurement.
{"formula": "Ca9B2C4Cl8", "space_group": "Cmcm", "property": "orbital make-up of the electronic states", "method": {"name": "r²SCAN, with Löwdin's projections of the states", "program": "our DFT code", "known_error": "In our tests on 61 crystals, our DFT code and VASP agreed within 0.05 eV on a centre and 1 point on a share nine times in ten, but another choice of orbitals often changes a share by 10 to 60% of itself, and typically moves a centre by 0.1 eV, or by 0.3 for an early metal's d and 0.7 for a metal's p."}, "notes": ["Our DFT code projects the states on free atoms' orbitals, made orthogonal by Löwdin's method, and our own script averages over energy, so counts and shares are approximate.", "A shell's centre is the mean energy of the middle 80% of its filled states, over all its element's atoms, and its marks are the means around their 10% and 90% points. Its count includes its share of the bonds, so a formally empty shell has one too.", "Energies are from the valence-band top, and states are counted down to −17 eV. A shell may have gaps between its marks, so its centre is a mean and needn't be a level. Weight in a distant band can pull a mark far out, and the centre too.", "The shares of the highest filled and the lowest empty state are means over any states that are degenerate with them. Those within 0.3 eV can differ, since a flatter band nearby can outweigh that state.", "The rest of the states lies in shells that aren't named, such as most elements' outer s, or in no orbital, as between the atoms. Most metals' empty p shells aren't projected on, so their neighbours' counts and shares take in part of that weight.", "The empty d shell of Ca is projected on for the shares, and not for the counts.", "The d shell of Ca is wide enough to take in part of the neighbours' states, so its weight in the filled states can be too high.", "The remaining notes are on the crystal's structure and ground state.", "The gap in r²SCAN is typically 20 to 30% too narrow, by our tests."], "values": {"filled_shells": {"B 2p": {"electrons_per_atom": 2.5, "centre_eV": null, "lower_mark_eV": null, "upper_mark_eV": -2.2}, "C 2p": {"electrons_per_atom": 4.0, "centre_eV": -1.65, "lower_mark_eV": -3.5, "upper_mark_eV": -0.2}, "Cl 3p": {"electrons_per_atom": 5.8, "centre_eV": -5.18, "lower_mark_eV": -6.1, "upper_mark_eV": -4.3}}, "shares_within_0.3_eV_of_the_valence_band_top_percent": {"C 2p": 70, "Ca 3d": 25, "Cl 3p": 1, "the rest": 4}, "shares_within_0.3_eV_of_the_conduction_band_bottom_percent": {"Ca 3d": 70, "B 2p": 9, "C 2p": 6, "Cl 3p": 2, "the rest": 13}, "shares_of_the_highest_filled_state_percent": {"C 2p": 72, "Ca 3d": 23, "Cl 3p": 1, "the rest": 3}, "shares_of_the_lowest_empty_state_percent": {"Ca 3d": 73, "B 2p": 8, "C 2p": 4, "the rest": 15}}, "structure": {"cell": {"a": 11.607, "b": 13.424, "c": 12.1}, "sites": [["Ca", "4c", 0, 0.1204, 0.25], ["Ca", "8f", 0, 0.3418, 0.0919], ["Ca", "8g", 0.1859, 0.6209, 0.25], ["Ca", "16h", 0.1806, 0.1512, 0.5503], ["B", "8g", 0.1664, 0.252, 0.25], ["C", "16h", 0.1699, 0.2334, 0.1321], ["Cl", "4a", 0, 0, 0], ["Cl", "4c", 0, 0.4883, 0.25], ["Cl", "8e", 0.3403, 0, 0], ["Cl", "8f", 0, 0.2759, 0.6204], ["Cl", "8g", 0.1615, 0.9627, 0.25]], "relaxed_in": "r²SCAN", "starting_structure": "a measured one from the Crystallography Open Database"}, "ground_state": {"method": "r²SCAN", "program": "our DFT code", "energy_above_hull_meV_per_atom": 0, "magnetic_order": "none"}, "notes_on_the_results": {"notes": ["Part of B 2p lies far down, among the s bands, which pull its lower mark down to −9.9 eV, and can pull its centre too, which comes out at −4.63 eV, so neither is given as a value."]}, "run_times": {"this_property": ["Our DFT code, r²SCAN single point with density of states, 2 runs (46 atoms, 3×3×3 k-mesh, 245-point k-mesh for the density of states): 3.7 min each on 16 vCPUs (AMD EPYC).", "Of these, the runs added for the analysis of the shells (methods run: r²SCAN) used 60 vCPU-minutes.", "Of these, the runs added for the analysis of the band edges (methods run: r²SCAN) used 59 vCPU-minutes.", "A calculation may also rest on runs that weren't added for it."]}}